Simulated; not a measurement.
{"formula": "Cs2CaAt2Cl2", "space_group": "I4/mmm", "property": "refractive index and optical absorption", "method": {"name": "r²SCAN with spin–orbit coupling, by independent particles, with the shift that would give HSE06's gap without the coupling, and without excitons, local fields or phonons", "program": "dft", "known_error": "In our tests it missed 15 measured gaps of compounds of Tl, Pb or Bi by 0.4 eV on average, mostly too low, and eight refractive indices were 4% too high."}, "notes": ["Each transition is smeared by 0.1 eV, which limits how well an onset is placed.", "The onsets rest on HSE06's gap, which is too narrow in such halides, and leave out excitons, which lower a real edge and so take back part of that error. In our tests on five, that gap lay from 1.5 eV under the measured edge of absorption to 0.3 above it.", "The remaining notes are on the crystal's structure and ground state.", "Nearly all the compounds of At from which the hull is built are copies of like elements' compounds, so a missing competing phase is likelier than usual.", "Spin–orbit coupling, left out unless a result names it, is strong in At. In our r²SCAN tests it raised four astatides' formation energies by 0.2 eV per At atom, lowered KAtF₄'s by as much, and narrowed the astatides' gaps by up to 0.9 eV.", "The gap in r²SCAN+rVV10 is typically 20 to 30% too narrow, by our tests.", "With spin–orbit coupling a gap in r²SCAN+rVV10 is usually too narrow, so it needn't be nearer the real one than the gap without."], "values": {"refractive_index_at_long_wavelengths": 1.85, "electronic_permittivity": 3.41, "refractive_index_at_589_nm": 1.9, "refractive_index_at_589_nm_by_polarisation": {"across c": 1.88, "along c": 1.94}, "birefringence_at_long_wavelengths": 0.049, "birefringence_at_589_nm": 0.061, "abbe_number": 20, "onset_of_direct_absorption_at_1_per_μm_eV": 3.91, "onset_above_band_gap_eV": 0.11, "onset_of_direct_absorption_at_10_per_μm_eV": 4.45, "direct_absorption_at_589_nm_per_μm": 0, "efficiency_of_an_ideal_solar_cell_0.5_μm_thick_by_direct_absorption_percent": 0.1}, "structure": {"cell": {"a": 5.464, "c": 19.151}, "sites": [["Cs", "4e", 0, 0, 0.3718], ["Ca", "2a", 0, 0, 0], ["At", "4e", 0, 0, 0.1679], ["Cl", "4c", 0, 0.5, 0]], "relaxed_in": "r²SCAN+rVV10", "starting_structure": "a guess, made by putting other elements into another crystal's structure, with its cell estimated from like compounds, by learned potentials and a fit to DFT's volumes"}, "ground_state": {"method": "r²SCAN+rVV10", "program": "dft", "energy_above_hull_meV_per_atom": 0, "magnetic_order": "none"}, "notes_on_the_results": {"notes": ["Every transition is moved up by 0.30 eV, which without the coupling would make the least direct gap 4.62 eV, as in HSE06. The coupling narrows r²SCAN's least direct gap by 0.82 eV, to 3.50 eV, which the shift makes 3.80 eV. It narrows r²SCAN's band gap by 0.82 eV, and the same change turns the 4.62 eV in HSE06 into 3.80 eV.", "Some polarisation reaches 1 per μm at 3.86 eV, and at 4.01 eV all of them do, a spread of 0.15 eV. By axis, it is first reached at 3.86 eV across c and 4.01 eV along c.", "Up to 11 eV, the mean ε₂, smoothed by 0.1 eV, has peaks of 4.0 at 6.2 eV, 3.7 at 7.4 eV and 3.1 at 9.3 eV.", "Without the coupling, by the same functional and shift, absorption would reach 1 per μm at 4.67 eV, which is 0.05 eV above its band gap of 4.62 eV; the spread between polarisations would be 0.19 eV; the index at 589 nm would be 1.87; the Abbe number would be 24.9; a film's efficiency would be 0.0%."]}, "run_times": {"this_property": ["r²SCAN single point, 2 runs (7 atoms): 9 s (36 k-points) and 23 s (147 k-points) on 4 vCPUs (Intel Xeon).", "r²SCAN single point with band energies, 2 runs (7 atoms, 36 k-points): 11 s (bands at 3 k-points) and 36 s (bands at 49 k-points) on 4 vCPUs (Intel Xeon).", "HSE06 single point with band energies (7 atoms, 25 k-points, bands at 4 k-points): 23 s on 16 vCPUs (Intel Xeon).", "r²SCAN+SOC single point with band energies (7 atoms, 36 k-points, with a search for the band edges over many further k-points): 71 s on 16 vCPUs (Intel Xeon).", "r²SCAN+SOC single point with independent-particle optics (7 atoms, 72 k-points, 4,608-point k-mesh for the optics, 106 empty bands): 83 min on 16 vCPUs (Intel Xeon).", "r²SCAN single point with independent-particle optics (7 atoms, 72 k-points, 4,608-point k-mesh for the optics, 53 empty bands): 2.9 min on 16 vCPUs (Intel Xeon).", "r²SCAN single point with independent-particle optics (7 atoms, 75 k-points, 53 empty bands, k·p interpolation between the k-points): 3.1 min on 4 vCPUs (Intel Xeon).", "Together these used 24 vCPU-hours."]}}